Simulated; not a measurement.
{"formula": "C12H24MnN6O8", "space_group": "P-1", "property": "orbital make-up of the electronic states", "method": {"name": "r²SCAN+rVV10, with Löwdin's projections of the states", "program": "our DFT code", "known_error": "In our tests on 61 crystals, our DFT code and VASP agreed within 0.05 eV on a centre and 1 point on a share nine times in ten, but another choice of orbitals often changes a share by 10 to 60% of itself, and typically moves a centre by 0.1 eV, or by 0.3 for an early metal's d and 0.7 for a metal's p."}, "notes": ["Our DFT code projects the states on free atoms' orbitals, made orthogonal by Löwdin's method, and our own script averages over energy, so counts and shares are approximate.", "A shell's centre is the mean energy of the middle 80% of its filled states, over all its element's atoms, and its marks are the means around their 10% and 90% points. Its count includes its share of the bonds, so a formally empty shell has one too.", "What a shell has below the lowest energy that is counted, as in the 2s bands of N, O and F, is left out, so its count can be short.", "Energies are from the valence-band top, and states are counted down to −12 eV. A shell may have gaps between its marks, so its centre is a mean and needn't be a level. Weight in a distant band can pull a mark far out, and the centre too.", "The shares of the highest filled and the lowest empty state are means over any states that are degenerate with them. Those within 0.3 eV can differ, since a flatter band nearby can outweigh that state.", "The rest of the states lies in shells that aren't named, such as most elements' outer s, or in no orbital, as between the atoms. Most metals' empty p shells aren't projected on, so their neighbours' counts and shares take in part of that weight.", "The remaining notes are on the crystal's structure and ground state.", "Without a U, the gap in r²SCAN+rVV10 of a compound with moments on an open d shell can be several times too narrow.", "r²SCAN+rVV10 can choose the wrong magnetic order, or give one to a crystal that really has none."], "caution": "The crystal's structure or ground state is in some doubt; see the notes after the results.", "values": {"filled_shells": {"N 2p": {"electrons_per_atom": 3.5, "centre_eV": -5.88, "lower_mark_eV": -10.0, "upper_mark_eV": -2.2}, "H 1s": {"electrons_per_atom": 0.5, "centre_eV": -7.7, "lower_mark_eV": -10.0, "upper_mark_eV": -5.1}, "Mn 3d": {"electrons_per_atom": 5.2, "centre_eV": -1.97, "lower_mark_eV": -4.9, "upper_mark_eV": -0.2}, "C 2p": {"electrons_per_atom": 2.4, "centre_eV": -6.73, "lower_mark_eV": -9.7, "upper_mark_eV": -2.9}, "O 2p": {"electrons_per_atom": 4.9, "centre_eV": -5.36, "lower_mark_eV": -9.4, "upper_mark_eV": -2.8}}, "shares_within_0.3_eV_of_the_valence_band_top_percent": {"Mn 3d": 65, "O 2p": 24, "N 2p": 3, "C 2p": 2, "H 1s": 1, "the rest": 5}, "shares_within_0.3_eV_of_the_conduction_band_bottom_percent": {"N 2p": 50, "C 2p": 43, "Mn 3d": 2, "the rest": 5}, "shares_of_the_highest_filled_state_percent": {"Mn 3d": 62, "O 2p": 27, "N 2p": 4, "C 2p": 2, "H 1s": 1, "the rest": 5}, "shares_of_the_lowest_empty_state_percent": {"N 2p": 50, "C 2p": 41, "Mn 3d": 4, "O 2p": 1, "the rest": 5}, "other_spins_edge_below_the_valence_band_top_eV": 1.43, "other_spins_edge_above_the_conduction_band_bottom_eV": 0.04, "top_and_bottom_have_opposite_spins": true}, "structure": {"cell": {"a": 6.907, "b": 8.558, "c": 9.054, "alpha": 100.74, "beta": 97.19, "gamma": 117.03}, "sites": [["N", "2i", 0.1004, 0.4894, 0.6643], ["N", "2i", 0.1709, 0.2897, 0.9694], ["N", "2i", 0.2496, 0.6253, 0.9276], ["H", "2i", 0.0439, 0.8543, 0.6581], ["H", "2i", 0.0415, 0.1849, 0.7329], ["H", "2i", 0.016, 0.3743, 0.5736], ["H", "2i", 0.1156, 0.6095, 0.6511], ["H", "2i", 0.2855, 0.8789, 0.648], ["H", "2i", 0.2576, 0.8362, 0.9326], ["H", "2i", 0.3097, 0.425, 0.2037], ["H", "2i", 0.3671, 0.0106, 0.0702], ["H", "2i", 0.3128, 0.136, 0.5553], ["H", "2i", 0.3842, 0.7299, 0.1628], ["H", "2i", 0.3599, 0.3444, 0.5179], ["H", "2i", 0.4166, 0.7085, 0.4588], ["Mn", "1a", 0, 0, 0], ["C", "2i", 0.1193, 0.3064, 0.8299], ["C", "2i", 0.1574, 0.476, 0.8065], ["C", "2i", 0.2688, 0.4409, 0.09], ["C", "2i", 0.3072, 0.6067, 0.0669], ["C", "2i", 0.3348, 0.1396, 0.3254], ["C", "2i", 0.4046, 0.2368, 0.4958], ["O", "2i", 0.1293, 0.8251, 0.5899], ["O", "2i", 0.1537, 0.1195, 0.2472], ["O", "2i", 0.2742, 0.9604, 0.9626], ["O", "2i", 0.451, 0.0788, 0.2676]], "relaxed_in": "r²SCAN+rVV10", "starting_structure": "a measured one from the Crystallography Open Database"}, "ground_state": {"method": "r²SCAN+rVV10", "program": "our DFT code", "energy_above_hull_meV_per_atom": 132, "magnetic_order": "ferromagnetic", "kind_of_order_is_decided_in_this_method": false}, "notes_on_the_results": {"notes": ["The remaining notes are on the crystal's structure and ground state.", "Its volume ends 8% smaller than in the measured structure from which it began. The calculation leaves out thermal and zero-point expansion.", "The magnetic order is undecided, since the lowest states are too close to rank with confidence.", "The gap depends on the order: in r²SCAN+rVV10 and on the same k-points, another state, with opposed spins and no net moment, has a gap that is 0.17 eV wider."]}, "run_times": {"this_property": ["Our DFT code, r²SCAN+rVV10 single point with density of states (51 atoms, 48 k-points, 504-point k-mesh for the density of states, spin-polarised): 6.2 min on 16 vCPUs (Intel Xeon)."]}}